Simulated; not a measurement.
{"material": "amorphous CaO on InAlAs₂", "family": "amorphous insulators on silicon, germanium and other cubic channels", "design": {"channel": "InAlAs2", "host": "Ca", "guest": null, "share": 0.3, "nitrogen": 0}, "what": "one periodic stack of amorphous CaO and InAlAs₂(001), with two interfaces", "formula": "Al24Ca77In24As40O89", "method": "A stack is periodic, with two abrupt interfaces on InAlAs₂(001), and has no native oxide, interlayer, hydrogen or fixed charge. Both of the channel's faces end in Al and In. The insulator has just enough extra anions to take the electrons of the faces' cut bonds. The channel is an unstrained, ordered cell of eight atoms, and not a random alloy. The insulator was melted and quenched between the faces by the learned potential PET-MAD, with every mass set to 25 u, under restraints that keep the channel whole, its back bonds free of anions, the anions apart and the film unpolarised. Then r²SCAN relaxed it for up to about eight steps at one k-point, with the channel's inner planes held, and lined up the two sides by the potentials at their atoms. The insulator's edges are medians over 6 cells of the glass alone, which PET-MAD quenched and r²SCAN relaxed. They are from PBE0 with 1/ε∞ of exact exchange, in one snapshot of PET-MAD's zero-point and 300 K vibrations. The channel's edges are HSE06's at r²SCAN's lattice, with the valence edge raised as spin–orbit coupling raises r²SCAN's. The code is our DFT code, but for the channel's lattice and spin–orbit shift and the glass's ε∞, which are VASP's.", "check_against_measurements": {"summary": "This method failed its check, against internal photoemission from one group on 12 channels and photoemission from seven groups on silicon. Between channels, a change in the insulator's conduction edge over the channel's valence edge was 0.68 eV off (root mean square), where 0.5 was allowed and predicting no change gives 0.70. A change of insulator was 0.69 eV off for electrons, against 0.64, and 0.87 for holes, against 0.92. Without silica, both were about twice as far off as predicting no change. Against internal photoemission, the conduction edges of insulators other than silica lay 0.5 eV too low on silicon, on average, and 0.5 eV too high on germanium. Barriers for holes were 0.7 eV too high on average, and Al₂O₃'s and HfO₂'s on silicon 0.9 to 2.3 eV too high. Nine of the alloy channels weren't compared, SiGe among them. The channel's gap, which the barrier for electrons subtracts, is unchecked, as are the density, the permittivity and the bonds.", "properties": {}}, "caveats": ["The potential feels no long-range field, and it sets where the ions near the interface end up, and so the interface's dipole. Melting eight pairs again in r²SCAN moved their mean barriers by up to 0.7 eV, and the standard errors leave that out.", "A stack has a gap if r²SCAN gives it over 0.3 eV at its one k-point. The others are averaged in, and the mean is unsound if they are the majority.", "By our own rule, a cell is partly crystallised if its cations' strongest Bragg peak is over half a perfect crystal's. Glassy ones have 0.15 to 0.4 of it, and some lie between.", "The hybrid's gaps of these glasses can miss those of real films by about 2 eV either way. Silica's is 9.9 eV against a measured 8.9 (Afanas'ev and Stesmans, 2000)."], "this_stack": {"electron_barrier_ev": 1.479, "hole_barrier_ev": 1.927, "r2scan_gap_at_one_k_point_ev": 1.772}, "mean_of_all_stacks": {"electron_barrier_ev": 1.301, "hole_barrier_ev": 2.106, "percent_with_a_gap": 100.0}, "partly_crystallised": false, "strongest_bragg_peak_of_the_cations": 0.199, "mean_atom_of_the_channel_faces": {"bonds_to_insulator_anions": 1.938, "bonds_to_insulator_cations": 0.125, "bonds_along_the_face": 0.0, "share_with_under_four_bonds": 0.062}, "largest_force_left_ev_angstrom": 0.032, "quench_ps": 13.8, "structure_from_learned_potential": {"lattice_angstrom": [[11.771, 0.0, 0.0], [0.0, 11.771, 0.0], [0.0, 0.0, 37.49]], "sites_fractional": [["Al", 0.9888, 0.967, 0.397], ["In", 0.2742, 0.2768, 0.3928], ["Al", 0.9813, 0.4689, 0.3962], ["In", 0.2645, 0.7379, 0.3887], ["Al", 0.4701, 0.9604, 0.4044], ["In", 0.7539, 0.2741, 0.3915], ["Al", 0.4759, 0.4976, 0.3933], ["In", 0.7595, 0.7778, 0.3945], ["As", 0.1105, 0.3675, 0.3541], ["As", 0.3916, 0.119, 0.3594], ["As", 0.113, 0.8634, 0.3542], ["As", 0.3875, 0.618, 0.348], ["As", 0.6044, 0.3788, 0.3532], ["As", 0.8897, 0.1251, 0.3582], ["As", 0.6029, 0.8764, 0.3571], ["As", 0.8899, 0.6296, 0.3579], ["Al", 0.9966, 0.2447, 0.3144], ["In", 0.2497, 0.0015, 0.3166], ["Al", 0.9976, 0.7461, 0.3141], ["In", 0.2424, 0.494, 0.3129], ["Al", 0.4978, 0.2455, 0.315], ["In", 0.7489, 0.0021, 0.3168], ["Al", 0.5026, 0.7516, 0.3134], ["In", 0.7518, 0.5044, 0.316], ["As", 0.1142, 0.125, 0.2747], ["As", 0.3858, 0.375, 0.2747], ["As", 0.1142, 0.625, 0.2747], ["As", 0.3858, 0.875, 0.2747], ["As", 0.6142, 0.125, 0.2747], ["As", 0.8858, 0.375, 0.2747], ["As", 0.6142, 0.625, 0.2747], ["As", 0.8858, 0.875, 0.2747], ["Al", 0.0, 0.0, 0.2355], ["In", 0.25, 0.25, 0.2355], ["Al", 0.0, 0.5, 0.2355], ["In", 0.25, 0.75, 0.2355], ["Al", 0.5, 0.0, 0.2355], ["In", 0.75, 0.25, 0.2355], ["Al", 0.5, 0.5, 0.2355], ["In", 0.75, 0.75, 0.2355], ["As", 0.1142, 0.375, 0.1962], ["As", 0.3858, 0.125, 0.1962], ["As", 0.1142, 0.875, 0.1962], ["As", 0.3858, 0.625, 0.1962], ["As", 0.6142, 0.375, 0.1962], ["As", 0.8858, 0.125, 0.1962], ["As", 0.6142, 0.875, 0.1962], ["As", 0.8858, 0.625, 0.1962], ["Al", 0.0, 0.25, 0.157], ["In", 0.25, 0.0, 0.157], ["Al", 0.0, 0.75, 0.157], ["In", 0.25, 0.5, 0.157], ["Al", 0.5, 0.25, 0.157], ["In", 0.75, 0.0, 0.157], ["Al", 0.5, 0.75, 0.157], ["In", 0.75, 0.5, 0.157], ["As", 0.1142, 0.125, 0.1177], ["As", 0.3858, 0.375, 0.1177], ["As", 0.1142, 0.625, 0.1177], ["As", 0.3858, 0.875, 0.1177], ["As", 0.6142, 0.125, 0.1177], ["As", 0.8858, 0.375, 0.1177], ["As", 0.6142, 0.625, 0.1177], ["As", 0.8858, 0.875, 0.1177], ["Al", 0.9987, 0.0058, 0.0777], ["In", 0.2549, 0.2394, 0.0753], ["Al", 0.9997, 0.4995, 0.0795], ["In", 0.2511, 0.7469, 0.0786], ["Al", 0.4963, 0.007, 0.0784], ["In", 0.7467, 0.2539, 0.0758], ["Al", 0.5005, 0.5018, 0.0791], ["In", 0.7466, 0.7541, 0.0796], ["As", 0.1089, 0.376, 0.0376], ["As", 0.3977, 0.1208, 0.0318], ["As", 0.1218, 0.8811, 0.0407], ["As", 0.3934, 0.6278, 0.0378], ["As", 0.6079, 0.3868, 0.0354], ["As", 0.8833, 0.1299, 0.0353], ["As", 0.6102, 0.8822, 0.0421], ["As", 0.8774, 0.6183, 0.0422], ["Al", 0.0072, 0.2479, 0.9936], ["In", 0.2941, 0.9459, 0.9983], ["Al", 0.9826, 0.7611, 0.0085], ["In", 0.2927, 0.4547, 0.0093], ["Al", 0.4974, 0.2779, 0.9894], ["In", 0.7551, 0.9834, 0.0004], ["Al", 0.5088, 0.7631, 0.9983], ["In", 0.7082, 0.5525, 0.9995], ["O", 0.2856, 0.6417, 0.5804], ["Ca", 0.6522, 0.3441, 0.7389], ["O", 0.4884, 0.7128, 0.786], ["Ca", 0.8703, 0.5323, 0.5404], ["Ca", 0.9753, 0.3593, 0.64], ["Ca", 0.9082, 0.8375, 0.4678], ["O", 0.5425, 0.5819, 0.4241], ["Ca", 0.0907, 0.0739, 0.6091], ["Ca", 0.349, 0.977, 0.604], ["Ca", 0.638, 0.2269, 0.6635], ["O", 0.3459, 0.3299, 0.5678], ["O", 0.9415, 0.3306, 0.9617], ["O", 0.5958, 0.246, 0.9571], ["O", 0.0863, 0.2618, 0.773], ["Ca", 0.3266, 0.757, 0.8252], ["Ca", 0.1002, 0.9855, 0.878], ["Ca", 0.7312, 0.9416, 0.5442], ["O", 0.367, 0.3368, 0.9768], ["O", 0.254, 0.8469, 0.7783], ["O", 0.7664, 0.8838, 0.6052], ["Ca", 0.5531, 0.8089, 0.6783], ["Ca", 0.841, 0.0515, 0.6122], ["Ca", 0.5773, 0.0924, 0.9211], ["Ca", 0.6626, 0.3328, 0.5031], ["Ca", 0.8112, 0.8535, 0.6659], ["Ca", 0.2806, 0.2263, 0.8608], ["Ca", 0.47, 0.9821, 0.5027], ["Ca", 0.4917, 0.022, 0.8422], ["Ca", 0.2028, 0.4721, 0.5972], ["O", 0.0337, 0.5434, 0.9072], ["Ca", 0.3535, 0.884, 0.909], ["Ca", 0.4899, 0.5333, 0.8059], ["O", 0.9562, 0.0239, 0.5666], ["Ca", 0.2504, 0.1505, 0.9409], ["O", 0.3361, 0.1304, 0.8136], ["Ca", 0.8882, 0.1395, 0.6854], ["O", 0.9787, 0.9852, 0.6571], ["Ca", 0.9154, 0.6141, 0.6192], ["O", 0.7924, 0.5432, 0.9503], ["O", 0.4772, 0.6381, 0.6926], ["O", 0.2287, 0.0723, 0.7211], ["O", 0.8591, 0.9163, 0.4126], ["O", 0.7563, 0.7231, 0.4475], ["Ca", 0.1639, 0.2552, 0.7187], ["O", 0.3268, 0.8464, 0.5033], ["O", 0.815, 0.9753, 0.4934], ["Ca", 0.7692, 0.7702, 0.9456], ["O", 0.3797, 0.406, 0.4128], ["Ca", 0.1039, 0.148, 0.4526], ["Ca", 0.8151, 0.9731, 0.8931], ["O", 0.7645, 0.1993, 0.725], ["Ca", 0.9045, 0.3221, 0.7493], ["Ca", 0.2209, 0.0258, 0.777], ["O", 0.533, 0.0287, 0.4401], ["O", 0.5965, 0.0383, 0.7857], ["Ca", 0.7997, 0.6099, 0.7925], ["O", 0.364, 0.0611, 0.5488], ["Ca", 0.905, 0.3624, 0.4666], ["O", 0.9412, 0.0137, 0.8413], ["Ca", 0.9561, 0.8277, 0.5562], ["Ca", 0.2142, 0.4058, 0.7884], ["Ca", 0.0801, 0.3103, 0.5434], ["O", 0.8483, 0.4148, 0.4078], ["Ca", 0.1916, 0.5548, 0.6853], ["Ca", 0.1569, 0.9441, 0.6808], ["O", 0.5757, 0.8493, 0.5313], ["O", 0.2173, 0.9619, 0.9483], ["Ca", 0.0213, 0.3394, 0.8992], ["Ca", 0.6649, 0.7343, 0.5924], ["O", 0.1126, 0.2833, 0.6029], ["O", 0.6187, 0.4157, 0.678], ["O", 0.6209, 0.3655, 0.5634], ["Ca", 0.3662, 0.7698, 0.7373], ["O", 0.5367, 0.5959, 0.5944], ["O", 0.7768, 0.4881, 0.7469], ["Ca", 0.4867, 0.2215, 0.4429], ["O", 0.2488, 0.0763, 0.6442], ["O", 0.2014, 0.8089, 0.8763], ["O", 0.7466, 0.6603, 0.6456], ["O", 0.512, 0.2039, 0.7153], ["O", 0.9818, 0.9058, 0.9152], ["Ca", 0.4289, 0.6969, 0.4584], ["Ca", 0.6033, 0.9983, 0.6173], ["O", 0.8241, 0.23, 0.6353], ["Ca", 0.2203, 0.4688, 0.457], ["Ca", 0.6653, 0.6842, 0.5027], ["O", 0.0661, 0.816, 0.5051], ["O", 0.8925, 0.3101, 0.5276], ["Ca", 0.4047, 0.6464, 0.6331], ["O", 0.1287, 0.362, 0.8461], ["Ca", 0.4716, 0.1887, 0.7753], ["Ca", 0.7607, 0.0703, 0.4455], ["O", 0.0286, 0.6623, 0.573], ["O", 0.9989, 0.2891, 0.6952], ["O", 0.8829, 0.8561, 0.9914], ["O", 0.6662, 0.0763, 0.8679], ["Ca", 0.7223, 0.5397, 0.4337], ["O", 0.0493, 0.461, 0.4364], ["Ca", 0.763, 0.076, 0.8143], ["O", 0.224, 0.7514, 0.6723], ["O", 0.6804, 0.2601, 0.4429], ["Ca", 0.7865, 0.2829, 0.5778], ["O", 0.6209, 0.6924, 0.9791], ["O", 0.2954, 0.5528, 0.8203], ["O", 0.7149, 0.9713, 0.9468], ["O", 0.7966, 0.7141, 0.5445], ["O", 0.8324, 0.254, 0.8043], ["Ca", 0.3922, 0.0763, 0.689], ["O", 0.4141, 0.8399, 0.973], ["O", 0.3695, 0.8601, 0.4174], ["O", 0.4994, 0.2209, 0.5016], ["O", 0.1288, 0.1466, 0.5128], ["O", 0.4868, 0.8422, 0.6199], ["Ca", 0.6392, 0.0508, 0.7244], ["O", 0.1769, 0.9066, 0.589], ["O", 0.4818, 0.1477, 0.6285], ["O", 0.8444, 0.4609, 0.5969], ["O", 0.3187, 0.4594, 0.6464], ["Ca", 0.8411, 0.5653, 0.8805], ["O", 0.9489, 0.6235, 0.8318], ["Ca", 0.5135, 0.2021, 0.566], ["Ca", 0.3123, 0.2266, 0.5162], ["Ca", 0.1206, 0.5545, 0.8514], ["O", 0.247, 0.6631, 0.4406], ["O", 0.1024, 0.1524, 0.9783], ["O", 0.7072, 0.7935, 0.7141], ["Ca", 0.1611, 0.653, 0.5299], ["Ca", 0.6888, 0.5962, 0.701], ["O", 0.0526, 0.6947, 0.9744], ["Ca", 0.1982, 0.8421, 0.4597], ["Ca", 0.7087, 0.3565, 0.8348], ["Ca", 0.3092, 0.2574, 0.6219], ["Ca", 0.9799, 0.5227, 0.9644], ["O", 0.92, 0.1789, 0.4565], ["O", 0.7592, 0.4955, 0.4902], ["Ca", 0.424, 0.7491, 0.549], ["Ca", 0.9108, 0.8099, 0.837], ["O", 0.7538, 0.7999, 0.8062], ["O", 0.7865, 0.7692, 0.8865], ["O", 0.8307, 0.3671, 0.8853], ["Ca", 0.6622, 0.4811, 0.62], ["Ca", 0.6149, 0.8393, 0.7669], ["Ca", 0.9294, 0.1149, 0.5145], ["Ca", 0.7615, 0.3488, 0.9392], ["O", 0.1562, 0.4649, 0.5172], ["Ca", 0.4628, 0.481, 0.5538], ["O", 0.1339, 0.1706, 0.893], ["Ca", 0.1582, 0.7364, 0.6144], ["Ca", 0.082, 0.7401, 0.9174], ["O", 0.2693, 0.2441, 0.4488], ["O", 0.4793, 0.6158, 0.5097], ["O", 0.705, 0.0223, 0.6673], ["O", 0.4682, 0.8451, 0.8619], ["Ca", 0.6306, 0.7449, 0.8494], ["Ca", 0.0336, 0.9791, 0.9665], ["Ca", 0.4319, 0.445, 0.6945], ["O", 0.6869, 0.1058, 0.5729], ["O", 0.2639, 0.4252, 0.729], ["Ca", 0.1919, 0.966, 0.5329], ["O", 0.0707, 0.5383, 0.6415], ["O", 0.077, 0.9699, 0.434], ["O", 0.3948, 0.0903, 0.8991], ["Ca", 0.0052, 0.2198, 0.8244], ["O", 0.4758, 0.9231, 0.7168], ["O", 0.5483, 0.3529, 0.7922], ["O", 0.6756, 0.5525, 0.8372]]}, "structure_after_r2scan": {"lattice_angstrom": [[11.771, 0.0, 0.0], [0.0, 11.771, 0.0], [0.0, 0.0, 37.49]], "sites_fractional": [["Al", 0.9897, 0.9677, 0.3969], ["In", 0.2774, 0.2805, 0.3933], ["Al", 0.9844, 0.4725, 0.394], ["In", 0.2697, 0.7434, 0.3886], ["Al", 0.4715, 0.9668, 0.4031], ["In", 0.7614, 0.2745, 0.3921], ["Al", 0.4778, 0.5021, 0.393], ["In", 0.7606, 0.7769, 0.3949], ["As", 0.1128, 0.3654, 0.3536], ["As", 0.3914, 0.122, 0.3585], ["As", 0.114, 0.8634, 0.3542], ["As", 0.3885, 0.6207, 0.3474], ["As", 0.6075, 0.3779, 0.3539], ["As", 0.8917, 0.125, 0.3578], ["As", 0.6049, 0.8759, 0.3569], ["As", 0.8903, 0.6312, 0.3569], ["Al", 0.9977, 0.245, 0.3142], ["In", 0.2498, 0.0017, 0.3169], ["Al", 0.999, 0.7471, 0.3139], ["In", 0.2432, 0.4947, 0.3134], ["Al", 0.4994, 0.247, 0.3153], ["In", 0.7493, 0.002, 0.3172], ["Al", 0.5039, 0.7528, 0.3134], ["In", 0.7517, 0.5041, 0.3163], ["As", 0.1142, 0.125, 0.2747], ["As", 0.3858, 0.375, 0.2747], ["As", 0.1142, 0.625, 0.2747], ["As", 0.3858, 0.875, 0.2747], ["As", 0.6142, 0.125, 0.2747], ["As", 0.8858, 0.375, 0.2747], ["As", 0.6142, 0.625, 0.2747], ["As", 0.8858, 0.875, 0.2747], ["Al", 0.0, 0.0, 0.2355], ["In", 0.25, 0.25, 0.2355], ["Al", 0.0, 0.5, 0.2355], ["In", 0.25, 0.75, 0.2355], ["Al", 0.5, 0.0, 0.2355], ["In", 0.75, 0.25, 0.2355], ["Al", 0.5, 0.5, 0.2355], ["In", 0.75, 0.75, 0.2355], ["As", 0.1142, 0.375, 0.1962], ["As", 0.3858, 0.125, 0.1962], ["As", 0.1142, 0.875, 0.1962], ["As", 0.3858, 0.625, 0.1962], ["As", 0.6142, 0.375, 0.1962], ["As", 0.8858, 0.125, 0.1962], ["As", 0.6142, 0.875, 0.1962], ["As", 0.8858, 0.625, 0.1962], ["Al", 0.0, 0.25, 0.157], ["In", 0.25, 0.0, 0.157], ["Al", 0.0, 0.75, 0.157], ["In", 0.25, 0.5, 0.157], ["Al", 0.5, 0.25, 0.157], ["In", 0.75, 0.0, 0.157], ["Al", 0.5, 0.75, 0.157], ["In", 0.75, 0.5, 0.157], ["As", 0.1142, 0.125, 0.1177], ["As", 0.3858, 0.375, 0.1177], ["As", 0.1142, 0.625, 0.1177], ["As", 0.3858, 0.875, 0.1177], ["As", 0.6142, 0.125, 0.1177], ["As", 0.8858, 0.375, 0.1177], ["As", 0.6142, 0.625, 0.1177], ["As", 0.8858, 0.875, 0.1177], ["Al", 0.0001, 0.0047, 0.0771], ["In", 0.2568, 0.2376, 0.0751], ["Al", 0.0009, 0.4982, 0.079], ["In", 0.2519, 0.7457, 0.0785], ["Al", 0.4983, 0.0052, 0.0776], ["In", 0.7479, 0.2528, 0.0757], ["Al", 0.5015, 0.501, 0.0784], ["In", 0.7478, 0.7526, 0.0794], ["As", 0.1112, 0.3731, 0.0374], ["As", 0.3986, 0.1201, 0.0311], ["As", 0.1231, 0.8794, 0.0403], ["As", 0.3939, 0.6272, 0.0374], ["As", 0.6107, 0.3855, 0.035], ["As", 0.8852, 0.1294, 0.0349], ["As", 0.6126, 0.8796, 0.0411], ["As", 0.8791, 0.6181, 0.0418], ["Al", 0.0116, 0.2451, 0.9931], ["In", 0.2953, 0.9428, 0.9973], ["Al", 0.9849, 0.7595, 0.0076], ["In", 0.2941, 0.4536, 0.0084], ["Al", 0.5007, 0.2773, 0.9886], ["In", 0.7589, 0.9808, 0.9994], ["Al", 0.5108, 0.7594, 0.9976], ["In", 0.7124, 0.5506, 0.9987], ["O", 0.2885, 0.6403, 0.58], ["Ca", 0.6584, 0.3404, 0.7385], ["O", 0.4989, 0.7039, 0.7859], ["Ca", 0.8888, 0.5352, 0.5392], ["Ca", 0.9819, 0.3533, 0.6402], ["Ca", 0.9071, 0.8331, 0.4687], ["O", 0.5459, 0.5859, 0.4236], ["Ca", 0.1011, 0.0727, 0.6107], ["Ca", 0.3606, 0.9793, 0.6033], ["Ca", 0.6443, 0.224, 0.6635], ["O", 0.3415, 0.3327, 0.5655], ["O", 0.9465, 0.3281, 0.961], ["O", 0.5993, 0.2447, 0.9564], ["O", 0.0894, 0.2704, 0.7719], ["Ca", 0.3348, 0.7494, 0.8245], ["Ca", 0.1032, 0.9813, 0.876], ["Ca", 0.7239, 0.9356, 0.5409], ["O", 0.3706, 0.3366, 0.9759], ["O", 0.2646, 0.834, 0.7766], ["O", 0.7778, 0.8821, 0.6016], ["Ca", 0.5619, 0.8082, 0.6766], ["Ca", 0.8508, 0.0496, 0.6092], ["Ca", 0.5826, 0.0912, 0.9204], ["Ca", 0.679, 0.328, 0.5038], ["Ca", 0.8195, 0.8528, 0.665], ["Ca", 0.2864, 0.2211, 0.8591], ["Ca", 0.4652, 0.9781, 0.4994], ["Ca", 0.4997, 0.0166, 0.8418], ["Ca", 0.207, 0.4707, 0.5976], ["O", 0.0405, 0.5395, 0.9068], ["Ca", 0.3588, 0.8806, 0.908], ["Ca", 0.4973, 0.5254, 0.8066], ["O", 0.9751, 0.027, 0.5658], ["Ca", 0.2541, 0.145, 0.9396], ["O", 0.3451, 0.1203, 0.8132], ["Ca", 0.8927, 0.1329, 0.6843], ["O", 0.9863, 0.9791, 0.6561], ["Ca", 0.9237, 0.6087, 0.6207], ["O", 0.7957, 0.5396, 0.9493], ["O", 0.4863, 0.636, 0.6912], ["O", 0.2339, 0.0667, 0.7218], ["O", 0.8608, 0.9152, 0.4126], ["O", 0.7603, 0.7177, 0.447], ["Ca", 0.1698, 0.2504, 0.7189], ["O", 0.3239, 0.8431, 0.5031], ["O", 0.8187, 0.976, 0.493], ["Ca", 0.7704, 0.7666, 0.9446], ["O", 0.3805, 0.411, 0.4123], ["Ca", 0.1093, 0.148, 0.4519], ["Ca", 0.8187, 0.9683, 0.8919], ["O", 0.7697, 0.1953, 0.7237], ["Ca", 0.9101, 0.3187, 0.7478], ["Ca", 0.2344, 0.0112, 0.7768], ["O", 0.5344, 0.0342, 0.4389], ["O", 0.6051, 0.0314, 0.7848], ["Ca", 0.8065, 0.5995, 0.7923], ["O", 0.3707, 0.0606, 0.5471], ["Ca", 0.9213, 0.3687, 0.4674], ["O", 0.9438, 0.0068, 0.8398], ["Ca", 0.9508, 0.8311, 0.5579], ["Ca", 0.2187, 0.4101, 0.7867], ["Ca", 0.0803, 0.3071, 0.5441], ["O", 0.8543, 0.4155, 0.4073], ["Ca", 0.1986, 0.5509, 0.6846], ["Ca", 0.1656, 0.939, 0.6811], ["O", 0.5742, 0.8431, 0.5234], ["O", 0.2201, 0.9571, 0.9472], ["Ca", 0.0279, 0.3355, 0.8989], ["Ca", 0.6738, 0.7301, 0.5922], ["O", 0.1186, 0.279, 0.6032], ["O", 0.6252, 0.4128, 0.6768], ["O", 0.6262, 0.3627, 0.5641], ["Ca", 0.3766, 0.7593, 0.7358], ["O", 0.5441, 0.5937, 0.5928], ["O", 0.7844, 0.4842, 0.7448], ["Ca", 0.4926, 0.2281, 0.4432], ["O", 0.2592, 0.0751, 0.6449], ["O", 0.2071, 0.8066, 0.8749], ["O", 0.753, 0.6594, 0.6445], ["O", 0.5194, 0.199, 0.7151], ["O", 0.9856, 0.902, 0.9136], ["Ca", 0.4328, 0.7017, 0.4589], ["Ca", 0.6138, 0.9981, 0.6162], ["O", 0.8293, 0.2254, 0.6343], ["Ca", 0.2193, 0.4793, 0.4575], ["Ca", 0.6679, 0.674, 0.5017], ["O", 0.0647, 0.8182, 0.5059], ["O", 0.8921, 0.3018, 0.5266], ["Ca", 0.4119, 0.643, 0.6319], ["O", 0.1376, 0.3596, 0.8456], ["Ca", 0.4802, 0.1824, 0.7752], ["Ca", 0.7648, 0.0714, 0.4454], ["O", 0.0301, 0.6711, 0.5756], ["O", 0.0054, 0.28, 0.6944], ["O", 0.8857, 0.8544, 0.99], ["O", 0.6721, 0.0762, 0.8669], ["Ca", 0.7244, 0.5339, 0.4336], ["O", 0.0562, 0.4686, 0.4335], ["Ca", 0.7714, 0.075, 0.8133], ["O", 0.2321, 0.7466, 0.6719], ["O", 0.6848, 0.2596, 0.4423], ["Ca", 0.7925, 0.2824, 0.5776], ["O", 0.6221, 0.6878, 0.9779], ["O", 0.3035, 0.5499, 0.82], ["O", 0.7193, 0.9696, 0.9456], ["O", 0.7997, 0.7146, 0.5418], ["O", 0.8395, 0.2526, 0.8031], ["Ca", 0.397, 0.0734, 0.6897], ["O", 0.4162, 0.8373, 0.9724], ["O", 0.3732, 0.8646, 0.4167], ["O", 0.5062, 0.2286, 0.5016], ["O", 0.1339, 0.1488, 0.5114], ["O", 0.5, 0.8402, 0.6167], ["Ca", 0.6462, 0.0451, 0.7236], ["O", 0.1904, 0.9081, 0.5899], ["O", 0.4903, 0.1457, 0.6262], ["O", 0.8543, 0.4593, 0.5954], ["O", 0.3274, 0.4569, 0.6452], ["Ca", 0.8466, 0.5603, 0.8801], ["O", 0.956, 0.6174, 0.8316], ["Ca", 0.5219, 0.1991, 0.5644], ["Ca", 0.3181, 0.2228, 0.5155], ["Ca", 0.1284, 0.5511, 0.8514], ["O", 0.2515, 0.6666, 0.4397], ["O", 0.1044, 0.1491, 0.9764], ["O", 0.714, 0.7928, 0.7128], ["Ca", 0.1578, 0.659, 0.5314], ["Ca", 0.6955, 0.5939, 0.7], ["O", 0.0545, 0.6933, 0.9734], ["Ca", 0.1952, 0.8406, 0.4603], ["Ca", 0.7154, 0.3484, 0.8353], ["Ca", 0.317, 0.2568, 0.6208], ["Ca", 0.9837, 0.5206, 0.9637], ["O", 0.9255, 0.1825, 0.4549], ["O", 0.7688, 0.4933, 0.4897], ["Ca", 0.4276, 0.7465, 0.5481], ["Ca", 0.9147, 0.8036, 0.8361], ["O", 0.7602, 0.7871, 0.8047], ["O", 0.7896, 0.7649, 0.8854], ["O", 0.8381, 0.3622, 0.8849], ["Ca", 0.6692, 0.4779, 0.6188], ["Ca", 0.6237, 0.8324, 0.7662], ["Ca", 0.9345, 0.1129, 0.5136], ["Ca", 0.7666, 0.3454, 0.9387], ["O", 0.1167, 0.4759, 0.5162], ["Ca", 0.4694, 0.4761, 0.5529], ["O", 0.1392, 0.1651, 0.8912], ["Ca", 0.1655, 0.7403, 0.6144], ["Ca", 0.0884, 0.7383, 0.9168], ["O", 0.2749, 0.2442, 0.4485], ["O", 0.4781, 0.6095, 0.5088], ["O", 0.7127, 0.0174, 0.6662], ["O", 0.4752, 0.8399, 0.8613], ["Ca", 0.6354, 0.7367, 0.8482], ["Ca", 0.0358, 0.9757, 0.9649], ["Ca", 0.439, 0.4432, 0.6936], ["O", 0.6942, 0.1024, 0.5702], ["O", 0.2706, 0.423, 0.7276], ["Ca", 0.189, 0.9674, 0.5341], ["O", 0.0773, 0.5288, 0.6417], ["O", 0.0796, 0.9704, 0.4333], ["O", 0.4, 0.0856, 0.8984], ["Ca", 0.0132, 0.2216, 0.8231], ["O", 0.481, 0.9182, 0.7154], ["O", 0.5567, 0.3465, 0.7921], ["O", 0.683, 0.5441, 0.8373]]}, "definitions": "The barrier for holes is the channel's valence edge less the insulator's, and that for electrons is the insulator's conduction edge less the channel's. By our own rule, the glass's valence edge passes over one filled level for every 20 anions, which in oxides usually puts it 0.2 to 0.7 eV under the highest, and with nitrogen can put it further. Its conduction edge passes over up to as many empty levels that are spread over fewer than ten atoms.", "run_times": ["r²SCAN and HSE06 on the channel's crystal in our DFT code (8 atoms): 322 s on 16 vCPUs (Intel Xeon).", "melt, quench and vibrations of the glass with PET-MAD, 6 runs (112 atoms): 1,870 to 2,284 s each on 4 vCPUs (AMD EPYC).", "r²SCAN relaxation of the glass in our DFT code, 6 runs (112 atoms): 133 to 741 s each on 16 vCPUs (AMD EPYC).", "levels of the glass in our DFT code, once with HSE06 and twice with dielectric-dependent PBE0, 6 runs (112 atoms): 326 to 710 s each on 16 vCPUs (AMD EPYC, Intel Xeon).", "melt and quench of the insulator on the channel with PET-MAD, 10 runs (254 atoms): 543 to 1,262 s each on 16 vCPUs (AMD EPYC, Intel Xeon).", "r²SCAN relaxation of the stack in our DFT code, 10 runs (254 atoms): 312 to 1,123 s each on 16 vCPUs (AMD EPYC, Intel Xeon)."]}